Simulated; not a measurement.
{"formula": "Gd2Ir3Al9", "space_group": "Cmcm", "property": "relaxed structure and formation energy", "method": {"name": "r²SCAN", "program": "dft", "known_error": "On alloys and other crystals with few anions or none in our tests, it missed measured formation enthalpies by 0.05 eV per atom and volumes by 1.5% on average. Its competing phases and elements may have used one too. Put on one zero, their energies agreed within 0.13 meV per atom in nine of ten, but about one magnetic run in fifty ended in another state."}, "notes": ["A learned potential took the relaxation's first steps, and DFT finished it. No distortion of lower symmetry was looked for, except any that an order of spins or orbitals brings, so the crystal may be unstable against one.", "The values with spin–orbit coupling rest on a further run, with no atom moved and the spins started along c. All the others leave it out.", "The hull is built from a list of measured and predicted phases of these elements, in the same method. Most of those were relaxed by a learned potential and then loosely by DFT, which in a few left the potential's cell as it was.", "In our tests the cohesive energies of 22 transition metals missed by 0.4 eV per atom on average, and a compound carries its elements' errors in proportion.", "The states at the Fermi level are averaged over about 0.1 eV.", "A label such as Ir1 counts that element's sites, in the structure's order.", "The formation energy is relative to ferromagnetic hcp Gd, fcc Ir and fcc Al.", "Our list of phases has no other structure of this formula, so none was compared.", "r²SCAN can choose the wrong magnetic order in a metal."], "caution": "Some of these results are doubtful; see the notes after them.", "values": {"formation_energy_eV_per_atom": -0.923, "energy_above_hull_meV_per_atom": 0, "cohesive_energy_eV_per_atom": 5.33, "band_gap_eV": 0.0, "states_at_fermi_level_per_eV_per_atom": 0.31, "unenhanced_sommerfeld_coefficient_mJ_per_K2_per_mol_of_atoms": 0.72, "density_g_per_cm3": 8.07, "volume_Å3_per_atom": 16.67, "magnetic_order": "antiferromagnetic", "kind_of_order_is_decided_in_this_method": false, "net_moment_μB_per_formula_unit": 0.0, "formation_energy_with_spin_orbit_eV_per_atom": -0.918, "band_gap_with_spin_orbit_eV": 0.0, "states_at_fermi_level_with_spin_orbit_per_eV_per_atom": 0.32, "dimensions_of_bonding": 3, "is_polar": false, "nearest_neighbours_Å": {"Ir–Al": 2.55, "Gd–Al": 3.05}, "neighbours": {"Gd": "11 Al at 3.05 to 3.16 Å and 6 Ir (2 at 3.41, 2 at 3.45 and 2 at 3.46 Å)", "Ir1 and Ir2": "8 Al at 2.55 to 2.61 Å and 4 Gd at 3.41 to 3.46 Å", "Al1 and Al3": "2 Ir at 2.56 Å, 6 Al at 2.71 to 2.89 Å and 2 Gd at 3.05 to 3.16 Å", "Al2": "3 Ir (1 at 2.57 and 2 at 2.60 Å), 5 Al (1 at 2.68, 2 at 2.75 and 2 at 2.89 Å) and 2 Gd at 3.12 Å", "Al4": "3 Ir (1 at 2.55 and 2 at 2.61 Å), 5 Al at 2.75 to 2.91 Å and 3 Gd (2 at 3.05 and 1 at 3.06 Å)"}, "lowest_mixture_of_other_formulas": [{"formula": "IrAl2", "space_group": "Cmcm", "share_of_atoms": 0.571, "formation_energy_eV_per_atom": -0.881, "structure_is_by_analogy": true}, {"formula": "GdAl2", "space_group": "Fd-3m", "share_of_atoms": 0.286, "formation_energy_eV_per_atom": -0.568, "structure_is_from": "the Materials Project"}, {"formula": "Gd2IrAl3", "space_group": "P6_3/mmc", "share_of_atoms": 0.143, "formation_energy_eV_per_atom": -0.795, "structure_is_from": "Alexandria"}], "energy_above_that_mixture_meV_per_atom": -144}, "structure": {"cell": {"a": 13.003, "b": 7.588, "c": 9.464}, "sites": [["Gd", "8g", 0.1618, 0.167, 0.25], ["Ir", "4a", 0, 0, 0], ["Ir", "8e", 0.3283, 0, 0], ["Al", "4c", 0, 0.8699, 0.25], ["Al", "8f", 0, 0.3337, 0.0473], ["Al", "8g", 0.1042, 0.5565, 0.25], ["Al", "16h", 0.1668, 0.1685, 0.5734]], "relaxed_in": "r²SCAN", "before_relaxation": {"source": "a calculated one from the Materials Project", "space_group": "Cmcm", "cell": {"a": 12.988, "b": 7.586, "c": 9.465}, "sites": [["Gd", "8g", 0.1617, 0.167, 0.25], ["Ir", "4a", 0, 0, 0], ["Ir", "8e", 0.3283, 0, 0], ["Al", "4c", 0, 0.8698, 0.25], ["Al", "8f", 0, 0.3339, 0.0482], ["Al", "8g", 0.1039, 0.5566, 0.25], ["Al", "16h", 0.1667, 0.1686, 0.5737]]}}, "notes_on_the_results": {"notes": ["The relaxed crystal is itself among the listed phases, one from the Materials Project, and the Materials Project or the COD lists a sample in its space group.", "The magnetic order is undecided, since the lowest states are too close to rank with confidence."]}, "run_times": {"relaxation_and_ground_state": ["The learned potential PET-OMat, first guess at the structure, which DFT may not use (28 atoms): 13 s on 4 vCPUs (AMD EPYC).", "r²SCAN single point (28 atoms, 3×3×3 k-mesh, spin-polarised): 36 s on 4 vCPUs (AMD EPYC).", "r²SCAN single point, 20 runs (spin-polarised): from 16 s (28 atoms, 96 k-points, light settings) to 95 s (28 atoms, 192 k-points) on 16 vCPUs (AMD EPYC), summing to 17 min.", "r²SCAN relaxation (28 atoms, 96 k-points, spin-polarised, 6 steps): 42 s on 16 vCPUs (AMD EPYC).", "r²SCAN single point with band energies (56 atoms, 96 k-points, bands at 68 k-points, spin-polarised): 3.5 min on 16 vCPUs (AMD EPYC).", "r²SCAN single point with density of states (56 atoms, 24 k-points, 192-point k-mesh for the density of states, spin-polarised): 2.9 min on 16 vCPUs (AMD EPYC).", "r²SCAN+SOC single point with density of states (56 atoms, 24 k-points, 192-point k-mesh for the density of states): 64 min on 16 vCPUs (AMD EPYC).", "Together these used 24 vCPU-hours."]}}